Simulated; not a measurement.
{"formula": "Rb2Pu3OsO12", "space_group": "R-3m", "property": "a calculation that gave no result", "of": {"calculation": "relaxation and ground state"}, "method": {"name": "r²SCAN", "program": "dft"}, "structure": {"left_out_as_possibly_compressed": true, "relaxed_in": null, "starting_structure": "a calculated one from the Alexandria database"}, "notes_on_the_results": {"notes": ["It was stopped before it finished."]}, "run_times": {"relaxation_and_ground_state": ["The learned potential PET-OMat, first guess at the structure, which DFT may not use (18 atoms): 9 s on 4 vCPUs (AMD EPYC).", "r²SCAN single point, 4 runs (18 atoms): from 29 s (4×4×4 k-mesh, light settings) to 79 s (4×4×4 k-mesh, spin-polarised, light settings) on 4 vCPUs (Intel Xeon), summing to 4.2 min.", "r²SCAN single point, 16 runs (spin-polarised): from 47 s (18 atoms, 4×4×4 k-mesh, light settings) to 14 min (36 atoms, 32 k-points, light settings) on 16 vCPUs, summing to 59 min.", "r²SCAN single point, 2 runs (spin-polarised): 7.5 min (18 atoms, 400 k-points) and 21 min (36 atoms, 200 k-points) on 32 vCPUs (Intel Xeon).", "r²SCAN relaxation, 6 runs: from 57 s (18 atoms, 5×5×5 k-mesh, 7 steps) to 22 min (36 atoms, 32 k-points, spin-polarised, 27 steps) on 16 vCPUs, summing to 51 min.", "r²SCAN relaxation (36 atoms, 64 k-points, spin-polarised, 26 steps): 2.1 h on 32 vCPUs (Intel Xeon).", "r²SCAN relaxation, with its SCF unconverged, 2 runs (36 atoms, spin-polarised): 12 min (64 k-points) and 40 min (200 k-points) on 16 vCPUs (Intel Xeon).", "r²SCAN single point, with its SCF unconverged (36 atoms, 200 k-points, spin-polarised): 48 min on 16 vCPUs (Intel Xeon).", "r²SCAN relaxation, unfinished (36 atoms, 200 k-points, spin-polarised): 5.0 h on 32 vCPUs (Intel Xeon).", "Together these used 299 vCPU-hours."]}}